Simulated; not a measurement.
{"formula": "CrN", "space_group": "P6_3/mmc", "property": "band gap", "method": {"name": "HSE06, without phonons or spin–orbit coupling", "program": "dft", "known_error": "In our tests on 44 magnetic insulators of 3d metals, HSE06 missed the measured gap, mostly an edge of absorption, by 0.7 eV on average, and was usually too wide."}, "notes": ["Whether the gap is direct is judged in the zone of the magnetic cell, which is 4 times as large as the crystal's primitive cell and folds its bands.", "HSE06 can open a false gap in a magnetic chalcogenide, pnictide or intermetallic compound of V, Cr, Fe, Co or Ni that is really a metal, or make a real gap far too wide: in one of our tests three times the measured one.", "The remaining notes are on the crystal's structure and ground state.", "r²SCAN can choose the wrong magnetic order, or give one to a crystal that really has none."], "caution": "The crystal's structure or ground state is in some doubt; see the notes after the results.", "values": {"band_gap_eV": 2.46, "gap_type": "direct", "least_direct_gap_eV": 2.46}, "structure": {"cell": {"a": 2.863, "c": 4.983}, "sites": [["Cr", "2a", 0, 0, 0], ["N", "2c", "1/3", "2/3", 0.25]], "relaxed_in": "r²SCAN", "starting_structure": "a calculated one from the Open Quantum Materials Database"}, "ground_state": {"method": "r²SCAN", "program": "dft", "energy_above_hull_meV_per_atom": 22, "band_gap_eV": 1.25, "magnetic_order": "antiferromagnetic"}, "notes_on_the_results": {"notes": ["The remaining notes are on the crystal's structure and ground state.", "The crystal lies 22 meV per atom above another structure of this formula, a measured one (COD 9016422) in space group Fm-3m.", "A non-collinear magnetic order, of which none was calculated, is likely to be lower.", "In its magnetic order, a distortion strains the crystal by up to 0.7% and shifts atoms by up to 0.06 Å, which is averaged out in the structure that is given."]}, "run_times": {"this_property": ["HSE06 single point with band energies (16 atoms, 54 k-points, bands at 11 k-points, spin-polarised): 34 s on 16 vCPUs (AMD EPYC)."]}}